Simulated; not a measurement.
{"formula": "Co2Ga5", "space_group": "P6_3/mmc", "property": "Bader charges", "method": {"name": "r²SCAN, with Bader's analysis of the density", "program": "our DFT code", "known_error": "In our tests on over 100 crystals, our DFT code's and VASP's mean charges of an element differed by 0.01 e in the median, and by about 0.3 e at most, in perchlorates, where our DFT code's match a calculation with all the electrons."}, "notes": ["Sites are numbered by element in the order of the structure's list, and are given only where an element's atoms differ by 0.05 e or more.", "A Bader charge is not an oxidation state: in a salt it's usually smaller, and in an alloy it also counts how the atoms share the space.", "Our own script averages the atoms' charges, and gives any maximum of the density on a bond between two like atoms of a non-metal or metalloid to those atoms.", "Electrons between the atoms, as in an electride, count as an atom's unless the density has a maximum there.", "The remaining notes are on the crystal's structure and ground state.", "r²SCAN puts the magnetic metals Cr, Fe and Co too low in energy beside many of their compounds, so one that has been made can seem unstable, most of all where that element is among its competing phases."], "values": {"mean_charges_e": {"Co": -0.54, "Ga": 0.21}, "charges_of_unlike_sites_e": {"Co1": -0.68, "Co2": -0.49, "Ga1": 0.09, "Ga2": 0.26, "Ga3": 0.21}, "mean_basin_volumes_Å3": {"Co": 13.1, "Ga": 14.0}}, "structure": {"cell": {"a": 7.651, "c": 7.586}, "sites": [["Co", "2c", "1/3", "2/3", 0.25], ["Co", "6h", 0.8698, 0.7396, 0.25], ["Ga", "2a", 0, 0, 0], ["Ga", "6h", 0.5316, 0.0632, 0.25], ["Ga", "12k", 0.1948, 0.3896, 0.0576]], "relaxed_in": "r²SCAN", "starting_structure": "a guess, made by putting other elements into another crystal's structure, and relaxing or resizing it with learned potentials"}, "ground_state": {"method": "r²SCAN", "program": "our DFT code", "energy_above_hull_meV_per_atom": 65, "magnetic_order": "none"}, "run_times": {"this_property": ["Our DFT code, r²SCAN single point with Bader charges (28 atoms, 7×7×7 k-mesh): 81 s on 16 vCPUs (Intel Xeon)."]}}